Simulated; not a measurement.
{"formula": "AgIrS2", "space_group": "P2_1/m", "property": "band gap under pressure", "method": {"name": "r²SCAN, from cells of slightly less and more volume with the shape and atoms relaxed, at 0 K", "program": "dft", "known_error": "In our tests of r²SCAN on nine mostly stiff crystals without moments, the gap's dE/d ln V was on average 1.0 eV from the measured one and its dE/dP 7 meV per GPa, though a soft crystal's error per GPa can be many times that."}, "notes": ["The slopes leave out spin–orbit coupling, which can change them.", "The remaining notes are on the crystal's structure and ground state.", "r²SCAN puts Cu's and Ag's filled d levels too high, so such a compound's gap is typically 0.6 to 1.1 eV too narrow, and can close."], "caution": "Some of these results are doubtful; see the notes after them.", "values": {"gap_slope_with_pressure_meV_per_GPa": 8.0, "gap_slope_with_log_volume_eV": -0.85, "least_direct_gap_slope_with_log_volume_eV": -0.05, "hydrostatic_bulk_modulus_GPa": 106}, "structure": {"cell": {"a": 6.188, "b": 3.571, "c": 7.393, "beta": 106.18}, "sites": [["Ag", "2e", 0.2234, 0.25, 0.0012], ["Ir", "2e", 0.7499, 0.25, 0.4969], ["S", "2e", 0.1352, 0.25, 0.6661], ["S", "2e", 0.3588, 0.25, 0.3362]], "relaxed_in": "r²SCAN", "starting_structure": "a calculated one from the Alexandria database"}, "ground_state": {"method": "r²SCAN", "program": "dft", "energy_above_hull_meV_per_atom": 0, "band_gap_eV": 1.06, "band_gap_with_spin_orbit_eV": 1.08, "magnetic_order": "none"}, "notes_on_the_results": {"notes": ["With 2% less and more volume (steps of 0.02 in ln V), and the shape and atoms relaxed, the pressure changes by +2.22 and −2.04 GPa, which is a bulk modulus of 106 GPa. Each 1% of volume changes a by 0.40%, b by 0.41% and c by 0.21%, and the angles too.", "The r²SCAN gap changes by +16 meV when squeezed and by −18 meV when stretched, so dE/d ln V is −0.85 eV and dE/dP is 8.0 meV per GPa.", "The least direct gap changes by 0 meV when squeezed and by −2 meV when stretched, so its dE/d ln V is −0.05 eV and its dE/dP is 0.5 meV per GPa. The two sides differ, so that slope is rough.", "A slope of under 1 eV in the volume is within the method's error, so even its sign is unsure."]}, "run_times": {"this_property": ["r²SCAN relaxation in a fixed cell, 9 runs (8 atoms, 240 k-points): from 9 s (1 step) to 15 s (5 steps) on 16 vCPUs (AMD EPYC), summing to 1.9 min.", "r²SCAN single point with band energies, 3 runs (8 atoms, 60 k-points, bands at 77 k-points): 29 s each on 4 vCPUs (AMD EPYC), summing to 87 s.", "Together these used 37 vCPU-minutes."]}}